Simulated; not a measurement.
{"formula": "HfPdSn", "space_group": "F-43m", "property": "phonon spectrum", "method": {"name": "harmonic phonons by finite displacements in r²SCAN", "program": "The DFT code for the forces and phonopy 4.13 for the interpolation, with our own scripts for the force constants and sums", "known_error": "In our tests of r²SCAN on insulators without moments, the highest optical frequency at Γ, without any longitudinal shift, was typically 1.3% from the measured one (91 crystals) and the entropy at 298 K 1.2% (62), with nine in ten within about 6 and 4%, but one soft polar mode was 30% too low."}, "notes": ["The force constants are from frozen waves at 6 distinct wavevectors, on a superlattice that is at least 12 Å across.", "The LO–TO splitting is from Born charges and ε∞ found by perturbation theory with r²SCAN.", "The optical frequencies at Γ are without the shift of the longitudinal modes.", "The sums over the modes are given whether or not the crystal survives to each temperature, and leave out anharmonicity and thermal expansion.", "An instability between the calculated wavevectors could be missed, as could a weak one to a uniform strain.", "The Debye temperature is that of a Debye spectrum with the same mean frequency, and can lie far from the usual one, which rests on the sound waves.", "The dispersion's lines are in the reciprocal axes of the conventional cell, and run from Γ up to the wave that doubles the primitive cell. A point with * is interpolated, which is least sure for the lowest branches, and can make a real mode imaginary. At ζ = 0 the longitudinal modes have their shift for that direction.", "The values leave out spin–orbit coupling.", "The remaining notes are on the crystal's structure and ground state.", "In an intermetallic compound, boride, carbide or silicide of a transition metal, the gap in r²SCAN can be too wide as well as too narrow."], "structure": {"cell": {"a": 6.323}, "sites": [["Hf", "4a", 0, 0, 0], ["Pd", "4c", 0.25, 0.25, 0.25], ["Sn", "4b", 0.5, 0.5, 0.5]], "relaxed_in": "r²SCAN", "starting_structure": "a measured one from the Crystallography Open Database"}, "values": {"has_imaginary_modes": false, "highest_frequency_cm-1": 206, "optical_frequencies_at_gamma_cm-1": [151, 151, 151, 189, 189, 189], "highest_longitudinal_frequency_at_gamma_cm-1": 206, "frequencies_at_zone_boundary_cm-1": {"L": [81, 81, 130, 130, 134, 153, 184, 192, 192], "X": [98, 105, 105, 117, 117, 176, 181, 195, 195]}, "dispersion_cm-1": {"(ζ, 0, 0)": {"ζ = 0": [0, 0, 0, 151, 151, 155, 189, 189, 206], "ζ = 1/4*": [34, 34, 56, 149, 150, 150, 190, 190, 205], "ζ = 1/2": [63, 63, 102, 136, 143, 143, 192, 192, 202], "ζ = 3/4*": [88, 88, 105, 130, 130, 154, 194, 194, 194], "ζ = 1": [98, 105, 105, 117, 117, 176, 181, 195, 195]}, "(ζ, ζ, 0)": {"ζ = 0": [0, 0, 0, 151, 151, 155, 189, 189, 206], "ζ = 1/4*": [39, 47, 82, 144, 145, 152, 190, 191, 203], "ζ = 1/2": [78, 85, 122, 130, 140, 146, 184, 192, 198], "ζ = 3/4*": [99, 107, 109, 113, 128, 166, 180, 194, 196], "ζ = 1": [98, 105, 105, 117, 117, 176, 181, 195, 195]}, "(ζ, ζ, ζ)": {"ζ = 0": [0, 0, 0, 151, 151, 155, 189, 189, 206], "ζ = 1/8*": [26, 26, 53, 149, 149, 153, 190, 190, 204], "ζ = 1/4*": [50, 50, 100, 144, 144, 146, 191, 191, 199], "ζ = 3/8*": [72, 72, 135, 135, 136, 138, 191, 192, 192], "ζ = 1/2": [81, 81, 130, 130, 134, 153, 184, 192, 192]}}, "density_of_states": {"bin_width_cm-1": 20, "percent_of_modes": [0, 1, 2, 5, 13, 11, 20, 12, 3, 31, 2]}, "mean_frequency_cm-1": 141, "mean_frequency_by_element_cm-1": {"Hf": 121, "Pd": 157, "Sn": 144}, "debye_temperature_of_the_mean_frequency_K": 270, "widest_gap_cm-1": 0, "zero_point_energy_meV_per_atom": 26.2, "vibrational_free_energy_meV_per_atom": {"50 K": 26, "100 K": 21, "200 K": 0, "298 K": -33, "600 K": -177, "1000 K": -427}, "vibrational_entropy_J_per_K_mol_atoms": {"50 K": 3.7, "100 K": 12.9, "200 K": 27.2, "298 K": 36.5, "600 K": 53.6, "1000 K": 66.3}, "isochoric_heat_capacity_J_per_K_mol_atoms": {"50 K": 8.4, "100 K": 17.7, "200 K": 22.8, "298 K": 23.9, "600 K": 24.7, "1000 K": 24.9}, "isochoric_specific_heat_at_298_K_J_per_g_K": 0.178, "mean_on_site_force_constant_N_per_m": {"Hf": 167, "Pd": 167, "Sn": 158}, "rms_displacement_along_one_axis_at_298_K_Å": {"Hf": 0.066, "Pd": 0.069, "Sn": 0.069}, "rms_displacement_along_one_axis_at_0_K_Å": {"Hf": 0.03, "Pd": 0.034, "Sn": 0.033}}, "ground_state": {"method": "r²SCAN", "program": "dft", "energy_above_hull_meV_per_atom": 0, "magnetic_order": "none"}, "notes_on_the_results": {"notes": ["The zone's boundary is listed only where a wave doubles the cell. The softest mode there has 46% of its kinetic energy on Hf, 34% on Pd and 21% on Sn, and moves the atoms mostly across the wavevector. Pd moves furthest.", "The spectrum has no gap wider than 6 cm⁻¹."]}, "run_times": {"this_property": ["r²SCAN single point, 3 runs (3 atoms, 1,024 k-points): 9 to 32 s each on 4 vCPUs (AMD EPYC), summing to 72 s.", "r²SCAN single point, 12 runs: from 16 s (6 atoms, 512 k-points) to 54 s (12 atoms, 256 k-points) on 16 vCPUs (AMD EPYC), summing to 6.8 min.", "r²SCAN DFPT permittivity and Born charges with their ground state (3 atoms, 6×6×6 k-mesh, further k-points of its own for the field's response): 16 s on 4 vCPUs (AMD EPYC).", "phonopy, phonon spectrum and thermal properties from given force constants (3 atoms): 2 s on 4 vCPUs (AMD EPYC).", "phonopy, phonon density of states from given force constants (3 atoms): 2 s on 4 vCPUs (AMD EPYC).", "phonopy, phonon dispersion from given force constants (3 atoms): 2 s on 4 vCPUs (AMD EPYC).", "Together these used 1.9 vCPU-hours."]}}